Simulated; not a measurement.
{"material": "amorphous Ge₂₃Sb₂₂Sn₈Se₄₇", "family": "selector and phase-change alloys", "design": {"base": "Se", "second": "Sn", "second_percent": 8, "third": "Sb", "third_percent": 22, "fourth": "Ge", "fourth_percent": 23}, "nominal_atomic_percent": {"Ge": 23.0, "Sb": 22.0, "Se": 47.0, "Sn": 8.0}, "method": "One cell of this glass, which learned potentials quenched from the melt and DFT then relaxed. One cell's values scatter about the glass's. The melts were cooled under a load, which was chosen to bring six trial glasses near their measured densities. So fast a quench leaves more disorder than a real glass has, and the composition may really crystallise or unmix. VASP then calculated the cells in r²SCAN+rVV10 at one k-point, without spin. A cell counts as relaxed if no force is over 0.15 eV/Å. A learned potential proposes how the ions follow a strain or a field, and directions in which it slides are pinned. That can leave one cell's modulus a fifth too high. The moduli are Voigt's averages, an upper bound. Neighbours are counted within 0.4 Å of the sum of their covalent radii but not across four-membered rings, and their means are over the atoms. The mean bond length averages each kind of bond's median. The formation energy is from the elements' crystals and molecules, whose runs had their own cutoff and k-meshes, with no correction. The electrons' responses are plain r²SCAN's. The spectrum is of independent electrons on a finer mesh, with the empty bands raised by HSE06's shift. Tauc's line is fitted where α is 100,000 to 400,000 per cm. The index is at 1550 nm, from that spectrum alone. The index leaves out the defects' absorption, below the Tauc gap or under 0.25 eV in r²SCAN. A nearly gapless cell's index can be a fifth from the others'.", "check_against_measurements": {"summary": "Against measurements on chalcogenide films and glasses, this method's mean error, and its root-mean-square error in a change, were: density 3% low and 4% (32 cases, and 1 with no value); Young's modulus 14% low and 20% (32 cases); index 7% high and 11% (18 cases); dielectric constant κ 4% high and 24% (8 cases, and 2 with no value); Tauc gap 22% low and 29% (27 cases). Over amorphous materials of all sorts, they were 1% high and 2% for 50 bond lengths, and 1% high and 13% for 53 coordination numbers. Between like materials the Tauc gap did no better than predicting no change. There were too few cases to judge dielectric constant κ. No formation energy or thermal conductivity was compared.", "properties": {"density": {"bar": "met", "least_change_taken_as_resolved": "10%"}, "Young's modulus": {"bar": "missed, with an error in a change of 20%, against a bar of 13% and 44% for predicting no change", "least_change_taken_as_resolved": "22%"}, "refractive index": {"bar": "missed, with an error in a change of 11%, against a bar of 3.5% and 22% for predicting no change", "least_change_taken_as_resolved": "13%"}, "mean bond length": {"bar": "missed, with an error in a change of 2.7% among films, against a bar of 2% and 22% for predicting no change", "least_change_taken_as_resolved": "4%"}, "mean coordination number": {"bar": "missed, with an error in a change of 13% (15% among films), against a bar of 10% and 69% for predicting no change", "least_change_taken_as_resolved": "17%"}}, "failed": {"Tauc gap, between like materials": "an error in a change of 29%, against a bar of 9% and 24% for predicting no change"}}, "atoms_in_the_cell": {"Ge": 23, "Sb": 22, "Se": 47, "Sn": 8}, "density_g_per_cm3": 5.205, "youngs_modulus_gpa": 30.052, "mean_coordination": 2.86, "mean_bond_length_angstrom": 2.6, "formation_energy_ev_per_atom": -0.144, "bulk_modulus_gpa": 22.643, "shear_modulus_gpa": 11.75, "failures": [], "structure_from_the_learned_potential": {"cubic_cell_side_angstrom": 14.209, "positions_angstrom": {"Ge": [[3.002, 3.939, 7.375], [10.323, 5.661, 2.104], [9.946, 10.505, 7.553], [10.551, 8.517, 8.854], [1.932, 7.791, 4.838], [1.507, 13.9, 12.264], [5.563, 9.507, 10.148], [6.33, 12.979, 2.441], [4.878, 4.109, 4.316], [11.725, 13.585, 6.702], [8.5, 6.609, 3.627], [2.712, 1.777, 6.076], [12.816, 7.628, 8.788], [10.694, 1.763, 11.397], [5.795, 3.561, 13.421], [4.933, 6.848, 12.948], [6.188, 2.333, 7.565], [14.139, 13.951, 4.459], [0.855, 10.428, 1.823], [8.73, 7.839, 5.85], [8.35, 0.306, 0.106], [9.966, 2.728, 7.896], [2.422, 8.324, 8.985]], "Sb": [[6.647, 0.028, 8.804], [3.325, 9.563, 1.248], [1.904, 1.825, 3.516], [7.415, 11.362, 7.37], [1.11, 10.346, 12.138], [5.359, 6.389, 1.416], [12.559, 3.639, 8.097], [2.424, 7.108, 12.019], [7.236, 8.476, 2.147], [2.362, 4.212, 11.238], [12.106, 13.395, 13.607], [13.939, 3.395, 12.206], [0.36, 5.915, 2.897], [2.832, 14.042, 1.596], [6.235, 8.793, 6.486], [11.218, 5.227, 13.704], [9.654, 5.77, 11.23], [13.529, 9.219, 14.207], [7.512, 4.121, 3.971], [12.411, 5.452, 10.299], [2.35, 13.759, 7.602], [13.042, 1.584, 10.099]], "Se": [[12.082, 12.403, 4.696], [11.383, 10.968, 14.021], [8.862, 2.558, 10.036], [3.466, 10.475, 9.771], [0.094, 9.42, 3.856], [5.905, 9.039, 12.49], [0.637, 1.285, 13.769], [3.957, 5.628, 5.95], [4.886, 13.081, 7.243], [9.479, 6.649, 7.864], [11.573, 11.998, 8.466], [0.118, 9.305, 9.58], [10.412, 14.085, 1.824], [13.588, 0.791, 6.809], [3.547, 3.3, 14.119], [9.138, 8.225, 0.431], [6.13, 5.209, 11.716], [1.745, 7.448, 0.392], [2.645, 9.327, 6.675], [10.078, 13.699, 11.945], [6.648, 1.634, 12.4], [7.404, 12.013, 0.527], [1.301, 4.792, 8.812], [2.823, 12.198, 13.296], [14.002, 4.133, 4.762], [12.028, 7.073, 3.053], [13.599, 7.222, 6.62], [4.724, 3.549, 8.965], [10.419, 9.522, 5.416], [1.793, 12.487, 5.345], [9.684, 0.616, 6.698], [3.929, 8.555, 3.51], [7.186, 4.521, 0.974], [10.507, 2.709, 13.634], [10.565, 3.508, 3.174], [2.746, 0.875, 10.634], [0.471, 12.809, 1.901], [13.948, 4.267, 0.995], [4.166, 12.203, 2.962], [7.297, 11.105, 9.972], [7.738, 12.553, 4.28], [13.883, 12.538, 11.42], [5.07, 1.858, 5.416], [6.447, 1.067, 1.961], [7.956, 3.88, 6.864], [5.972, 7.611, 8.801], [10.302, 8.357, 11.265]], "Sn": [[5.062, 13.863, 11.367], [0.086, 10.515, 6.381], [8.674, 10.083, 12.767], [9.663, 11.526, 2.376], [11.742, 5.574, 5.437], [2.991, 4.349, 2.363], [13.023, 2.407, 2.734], [8.71, 1.027, 3.744]]}}, "structure_relaxed_by_dft": {"cubic_cell_side_angstrom": 14.219, "positions_angstrom": {"Ge": [[2.779, 3.99, 7.41], [10.362, 5.62, 2.178], [9.887, 10.57, 7.585], [10.558, 8.567, 8.909], [1.861, 7.898, 4.922], [1.612, 13.781, 12.434], [5.674, 9.46, 10.336], [6.533, 12.934, 2.41], [4.721, 4.211, 4.317], [11.534, 13.651, 6.47], [8.497, 6.593, 3.723], [2.506, 1.914, 5.921], [12.839, 7.632, 9.05], [10.711, 1.6, 11.418], [5.96, 3.428, 13.402], [4.997, 6.757, 12.891], [6.015, 2.408, 7.479], [13.946, 13.963, 3.83], [0.899, 10.482, 1.908], [8.648, 7.95, 5.794], [8.408, 0.391, 14.179], [10.122, 3.018, 7.573], [2.481, 8.346, 8.885]], "Sb": [[6.57, 0.034, 8.611], [3.583, 10.105, 1.576], [1.95, 1.724, 3.251], [7.32, 11.333, 7.431], [1.411, 10.257, 12.277], [5.428, 6.197, 1.328], [12.817, 2.961, 8.14], [2.485, 6.978, 12.006], [7.13, 8.379, 2.169], [2.327, 4.127, 11.268], [12.091, 13.273, 13.932], [13.983, 3.18, 12.301], [0.119, 6.186, 2.843], [3.763, 0.427, 1.373], [6.168, 8.703, 6.68], [10.842, 5.399, 12.94], [9.257, 5.415, 10.574], [13.897, 8.943, 0.075], [7.383, 4.253, 4.546], [12.222, 5.253, 10.306], [2.25, 13.842, 7.397], [13.153, 1.216, 10.334]], "Se": [[12.056, 12.227, 4.636], [11.537, 10.765, 14.115], [9.123, 2.506, 9.823], [3.597, 10.441, 9.837], [0.042, 9.492, 3.919], [5.974, 8.947, 12.664], [0.674, 1.224, 13.896], [3.857, 5.677, 6.077], [4.771, 13.126, 7.031], [9.708, 6.727, 7.571], [11.419, 12.241, 8.404], [0.197, 9.294, 9.76], [10.59, 14.118, 1.806], [13.393, 0.905, 6.546], [3.717, 3.109, 14.202], [9.227, 8.219, 0.68], [6.041, 5.025, 11.6], [1.97, 7.413, 0.301], [2.621, 9.572, 6.662], [9.858, 13.662, 12.176], [6.755, 1.515, 12.307], [7.308, 12.231, 0.273], [1.301, 5.028, 8.99], [3.038, 12.185, 13.484], [0.061, 4.209, 4.598], [11.859, 7.051, 3.562], [13.752, 7.272, 6.884], [4.303, 3.008, 8.958], [10.308, 9.659, 5.385], [1.617, 12.639, 5.117], [9.552, 0.797, 6.441], [3.903, 8.422, 3.491], [7.345, 4.443, 0.848], [10.609, 2.816, 13.504], [10.704, 3.532, 3.632], [2.772, 0.689, 10.718], [0.2, 12.743, 1.627], [13.574, 4.672, 0.891], [4.269, 12.362, 3.01], [7.32, 11.144, 10.065], [7.901, 12.457, 4.231], [14.116, 12.317, 11.601], [4.881, 1.924, 5.338], [6.225, 1.096, 2.119], [7.187, 4.472, 7.122], [6.133, 7.544, 9.019], [9.789, 8.099, 11.122]], "Sn": [[5.112, 13.662, 11.256], [0.089, 10.678, 6.405], [8.981, 10.127, 13.044], [10.044, 11.557, 2.691], [12.025, 5.422, 5.865], [2.832, 4.435, 2.302], [13.04, 2.599, 2.592], [8.904, 1.49, 3.746]]}}, "run_times": ["melt and quench on a learned NEP in LAMMPS, and an anneal on PET-MAD-S 1.6, 6 runs (100 atoms): 709 to 2,722 s each on 4 vCPUs (AMD EPYC, Intel Xeon).", "r²SCAN+rVV10 relaxation in VASP, 6 runs (100 atoms): 642 to 1,626 s each on 16 vCPUs (AMD EPYC, Intel Xeon).", "r²SCAN response to a field in VASP, 4 runs (100 atoms): 1,612 to 3,175 s each on 16 vCPUs (AMD EPYC, Intel Xeon).", "r²SCAN+rVV10 force constants in VASP, 3 runs (100 atoms): 409 to 612 s each on 16 vCPUs (AMD EPYC).", "r²SCAN+rVV10 elastic constants in VASP, 6 runs (100 atoms): 861 to 1,594 s each on 16 vCPUs (AMD EPYC, Intel Xeon).", "HSE06 levels in VASP, 4 runs (100 atoms): 160 to 326 s each on 16 vCPUs (AMD EPYC).", "r²SCAN optical spectrum in VASP, 4 runs (100 atoms): 430 to 587 s each on 16 vCPUs (AMD EPYC, Intel Xeon)."]}